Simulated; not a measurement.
{"formula": "Zr2ZnGa3", "space_group": "R-3m", "property": "relaxed structure and formation energy", "method": {"name": "r²SCAN", "program": "dft", "known_error": "On alloys and other crystals with few anions or none in our tests, it missed measured formation enthalpies by 0.05 eV per atom and volumes by 1.5% on average. Its competing phases and elements may have used any of our builds. Put on one zero, their energies agreed within 0.13 meV per atom in nine of ten, but about one magnetic run in fifty ended in another state."}, "notes": ["A learned potential took the relaxation's first steps, and DFT finished it. No distortion of lower symmetry was looked for, except any that an order of spins or orbitals brings, so the crystal may be unstable against one.", "The hull is built from a list of measured and predicted phases of these elements, in the same method. Most of those were relaxed by a learned potential and then loosely by DFT, which in a few left the potential's cell as it was.", "In our tests the cohesive energies of 22 transition metals missed by 0.4 eV per atom on average, and a compound carries its elements' errors in proportion.", "The states at the Fermi level are averaged over about 0.1 eV.", "The formation energy is relative to ω-Zr (lower in r²SCAN than its usual form), hcp Zn and α-Ga.", "Our list of phases has no other structure of this formula, so none was compared."], "caution": "Some of these results are doubtful; see the notes after them.", "values": {"formation_energy_eV_per_atom": -0.557, "energy_above_hull_meV_per_atom": 53, "cohesive_energy_eV_per_atom": 4.12, "band_gap_eV": 0.0, "states_at_fermi_level_per_eV_per_atom": 0.46, "unenhanced_sommerfeld_coefficient_mJ_per_K2_per_mol_of_atoms": 1.08, "density_g_per_cm3": 7.52, "volume_Å3_per_atom": 16.82, "magnetic_order": "ferromagnetic", "kind_of_order_is_decided_in_this_method": false, "net_moment_μB_per_formula_unit": 0.49, "dimensions_of_bonding": 3, "is_polar": false, "nearest_neighbours_Å": {"Zn–Ga": 2.6, "Zr–Ga": 3.04}, "neighbours": {"Zr": "9 Ga (3 at 3.04 and 6 at 3.07 Å), 3 Zn at 3.08 Å and 4 Zr (1 at 3.16 and 3 at 3.21 Å)", "Zn": "6 Ga at 2.60 Å and 6 Zr at 3.08 Å [icosahedron]", "Ga": "2 Zn at 2.60 Å, 4 Ga at 2.63 Å and 6 Zr (2 at 3.04 and 4 at 3.07 Å) [icosahedron]"}, "lowest_mixture_of_other_formulas": [{"formula": "Zr2Ga3", "space_group": "Fdd2", "share_of_atoms": 0.556, "formation_energy_eV_per_atom": -0.686, "structure_is_from": "the Materials Project"}, {"formula": "Zr2Zn3Ga3", "space_group": "Pmmm", "share_of_atoms": 0.444, "formation_energy_eV_per_atom": -0.514, "structure_is_from": "the Materials Project"}], "energy_above_that_mixture_meV_per_atom": 53}, "structure": {"cell": {"a": 5.258, "c": 12.646}, "sites": [["Zr", "6c", 0, 0, 0.3752], ["Zn", "3a", 0, 0, 0], ["Ga", "9d", 0.5, 0, 0.5]], "relaxed_in": "r²SCAN", "before_relaxation": {"source": "a guess, made by putting other elements into another crystal's structure, and relaxing or resizing it with learned potentials", "space_group": "R-3m", "cell": {"a": 5.264, "c": 12.516}, "sites": [["Zr", "6c", 0, 0, 0.3752], ["Zn", "3a", 0, 0, 0], ["Ga", "9d", 0.5, 0, 0.5]]}}, "notes_on_the_results": {"notes": ["The relaxed crystal is itself among the listed phases, one built by analogy with a form of Zr₂ZnAl₃.", "The magnetic order is undecided, since the lowest states are too close to rank with confidence. DFT often gives a metal weak moments that the real one lacks, so this one's may not be real."]}, "run_times": {"relaxation_and_ground_state": ["The learned potential PET-MAD, first guess at the structure, which DFT may not use (6 atoms): 16 s on 4 vCPUs (AMD EPYC).", "r²SCAN single point, 10 runs: from 6 s (6 atoms, 7×7×7 k-mesh, light settings) to 33 s (6 atoms, 1,024 k-points, spin-polarised) on 4 vCPUs (AMD EPYC), summing to 2.2 min.", "r²SCAN single point, 4 runs (12 atoms, spin-polarised, light settings): from 6 s (216 k-points) to 12 s (200 k-points) on 16 vCPUs (AMD EPYC), summing to 32 s.", "r²SCAN relaxation, 2 runs (6 atoms, 7×7×7 k-mesh, spin-polarised, 5 steps): 9 to 11 s each on 16 vCPUs (AMD EPYC).", "r²SCAN single point with band energies (6 atoms, 1,024 k-points, bands at 247 k-points, spin-polarised): 18 s on 16 vCPUs (AMD EPYC).", "Together these used 28 vCPU-minutes."]}}